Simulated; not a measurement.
{"formula": "Be4B", "space_group": "P4/nmm", "property": "plasma frequency and Fermi velocity", "method": {"name": "r²SCAN", "program": "The DFT code and BoltzTraP2 26.3.1", "known_error": "In our tests on 28 metals, its plasma frequencies missed the measured ones by 13% in the median and were mostly too high, most of all in the magnets Fe and FeSn, at 1.7 and 2.6 times the measured."}, "notes": ["BoltzTraP2 interpolated the bands from 252 irreducible k-points. The sums over the Fermi surface are at 300 K, without spin–orbit coupling. The plasma frequency is Drude's, unscreened. All electrons are taken to have one mean free path λ, which isn't calculated. Correlations that make electrons heavier are left out."], "values": {"plasma_frequency_eV": 6.54, "rms_fermi_velocity_1e5_m_per_s": 12.1, "resistivity_times_mean_free_path_1e-16_ohm_m2": 14.1, "lowest_plasma_frequency_eV": 4.43, "highest_plasma_frequency_eV": 7.36, "resistivity_times_mean_free_path_along_best_axis_1e-16_ohm_m2": 11.5, "resistivity_times_mean_free_path_along_worst_axis_1e-16_ohm_m2": 26.2}, "structure": {"origin_choice": 2, "cell": {"a": 3.349, "c": 6.998}, "sites": [["Be", "2a", 0.75, 0.25, 0], ["Be", "2c", 0.25, 0.25, 0.4809], ["Be", "4f", 0.75, 0.25, 0.3051], ["B", "2c", 0.25, 0.25, 0.1693]], "relaxed_in": "r²SCAN", "starting_structure": "a measured one from the Crystallography Open Database"}, "ground_state": {"method": "r²SCAN", "program": "dft", "energy_above_hull_meV_per_atom": 16, "magnetic_order": "none"}, "notes_on_the_results": {"notes": ["The plasma frequency is 7.36 eV in the ab plane and 4.43 along c, with a root mean square of 6.54. On their own k-mesh, these sums have 0.088 states per eV and atom at the Fermi level.", "The resistivity times λ is 11.5 × 10⁻¹⁶ Ω m² in the ab plane and 26.2 along c, with a harmonic mean of 14.1."]}, "run_times": {"this_property": ["r²SCAN single point with band energies (10 atoms, 576 k-points, bands at 105 k-points): 9 s on 4 vCPUs (AMD EPYC).", "r²SCAN single point with band energies, 2 runs (10 atoms, 576 k-points): 6 s (bands at 252 k-points) and 9 s (bands at 320 k-points) on 16 vCPUs (AMD EPYC).", "BoltzTraP2, band interpolation and Boltzmann transport, 2 runs (10 atoms, 4 bands): 8 s (105 irreducible k-points) and 11 s (252 irreducible k-points) on 4 vCPUs (Intel Xeon).", "Together these used 5.9 vCPU-minutes."]}}